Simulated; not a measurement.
{"formula": "CdS", "space_group": "F-43m", "property": "a dopant's or impurity's charge states, levels and formation energy", "of": {"defect": "K on Cd's site"}, "series": ["Guests on Cd's site in CdS (F-43m)", "K on Cd's site in different crystals"], "results": {"r²SCAN": {"method": {"name": "r²SCAN supercell at one k-point, searched from several starting structures in PBEsol, corrected for its size, and set against HSE06's band edges, with the energies of the states that are stable or nearly so from a larger supercell of 128 atoms", "program": "VASP 6.6.1 for the supercells and the alignment of the band edges, and our DFT code for the host's permittivities, gap in HSE06 and competing phases, with our own scripts for the search, the relaxations and the size correction", "known_error": "As it's run here, 23 levels of single acceptors were 0.20 eV from measured ones on average, or 48% of their mean depth, and mostly too deep. It gave no value for 1 more, which may be the harder ones. The tests of the method as it's run here weren't blind: the calculation, and our rules for which values count, were refined after results on those cases had been seen, though nothing was fitted to them. With earlier builds and no larger supercell, a blind test missed our pass mark on 15 acceptors, whose depths were 0.20 eV from measured ones on average (75% of the mean depth), and mostly too large. Localised holes have come out as much as 0.8 eV too deep, which for Zn in Ga₂O₃ was 108% of the measured depth. Formation energies were checked only for 8 interstitial 3d metals in Si, and were 0.43 eV (16%) from measured ones on average, and mostly too low.", "formation_energies": "They are VASP's, all raised by 0.01 eV, which is our DFT code's difference from it on single points at a charge of −1, each with its own elements. That is because VASP's PAW files here are lighter."}, "values": {"host_band_gap_in_HSE06_eV": 2.11, "stable_charges": [1, 0, -1], "transition_levels": [{"charges": "+1/0", "above_valence_band_eV": null, "below_conduction_band_eV": null}, {"charges": "0/-1", "rests_on": "the carrier's orbital in the distorted cell without it, which avoids self-interaction", "above_valence_band_eV": 0.72, "below_conduction_band_eV": 1.38, "kind": "hole localised at the defect"}], "formation_energy_with_fermi_level_at_valence_band_top_eV": {"+1": 1.02, "0": 1.22, "-1": 1.95}, "formation_energy_with_fermi_level_in_mid_gap_eV": 0.9, "growth_for_these_energies": {"chemical_potentials_from_elements_at_0_K_eV": {"K": 0.0, "Cd": 0.0}}, "unpaired_electrons": {"+1": 0, "0": 1, "-1": 0}}, "bader_charges": {"method": "Bader's partition of r²SCAN's density in our DFT code, on VASP's structures and spins, in units of e. They are usually much smaller than formal charges.", "by_the_cell's_charge": {"+1": {"guest": 0.79, "atom_that_it_replaces": 0.94, "nearest_neighbours": [{"element": "Cd", "count": 3, "mean_charge": 0.91, "in_the_perfect_crystal": 0.94}, {"element": "S", "count": 6, "mean_charge": -0.81, "in_the_perfect_crystal": -0.94}]}, "−1": {"guest": 0.78, "atom_that_it_replaces": 0.94, "nearest_neighbours": [{"element": "S", "count": 4, "mean_charge": -1.01, "in_the_perfect_crystal": -0.94}]}}}, "second_code": {"method": "Our DFT code repeated the stable states in r²SCAN as single points on VASP's structures and spins, with its own PAW files and its own energies of the elements. It then searched each for a lower electronic state, with the spin free and the atoms held. The structures, the band edges, any change in a larger supercell and any hydrogen-like estimate are taken from the first calculation, so those aren't checked. For a localised carrier only the closed shell at its structure was repeated, since its energy is taken from that.", "levels_above_valence_band": {"(0/−1)": {"VASP_eV": 0.72, "dft_eV": 0.7, "difference_as_percent_of_the_gap": -1.4}}, "formation_energy_from_the_elements_in_mid_gap": {"VASP_eV": 0.89, "dft_eV": 0.9, "difference_as_percent": 0.6}, "search_by_charge": {"+1": "It found no state more than 0.05 eV lower.", "−1": "It found no state more than 0.05 eV lower."}}}, "HSE06": {"method": {"name": "HSE06 supercell at one k-point, with the atoms relaxed from where r²SCAN left them after a search in PBEsol, and corrected for its size, with r²SCAN's changes of energy in a larger supercell of 128 atoms", "program": "Our DFT code, after the semilocal runs in VASP 6.6.1, with our own scripts for the search, the relaxations and the size correction", "known_error": "As it's run here, 22 levels of single acceptors were 0.12 eV from measured ones on average, or 29% of their mean depth. It gave no value for 2 more, which may be the harder ones. The tests of the method as it's run here weren't blind: the calculation, and our rules for which values count, were refined after results on those cases had been seen, though nothing was fitted to them. It usually binds a localised hole less deeply than the study in r²SCAN does."}, "values": {"host_band_gap_eV": 2.11, "stable_charges": [2, 1, -1], "transition_levels": [{"charges": "+2/+1", "above_valence_band_eV": 0.09, "below_conduction_band_eV": 2.02}, {"charges": "+1/-1", "above_valence_band_eV": 0.49, "below_conduction_band_eV": 1.62}]}, "second_code": {"method": "For a random sample, VASP repeated this study in HSE06 with its own PAW files, from the same structures of r²SCAN's, which it relaxed. It shares the host's gap, the step from the supercell's k-point to the valence-band top, the permittivity and r²SCAN's changes in a larger supercell. It tried only the spins that r²SCAN had, and made no search for a lower state.", "levels_above_valence_band": {"(+2/+1)": {"dft_eV": 0.09, "VASP_eV": 0.09, "difference_as_percent_of_the_gap": 0.0}, "(+1/−1)": {"dft_eV": 0.49, "VASP_eV": 0.51, "difference_as_percent_of_the_gap": 1.0}}, "formation_energy_from_the_elements_in_mid_gap": {"dft_eV": 1.04, "VASP_eV": 1.05, "difference_as_percent": 0.6}}}, "DD-RSH-CAM": {"method": {"name": "DD-RSH-CAM supercell at one k-point, with the atoms relaxed from where r²SCAN left them after a search in PBEsol, and corrected for its size, with r²SCAN's changes of energy in a larger supercell of 128 atoms", "program": "Our DFT code, after the semilocal runs in VASP 6.6.1, with our own scripts for the search, the relaxations and the size correction", "known_error": "As it's run here, 20 levels of single acceptors were 0.53 eV from measured ones on average, or 122% of their mean depth, and mostly too deep. We count that as a miss. It gave no value for 4 more, which may be the harder ones. The tests of the method as it's run here weren't blind: the calculation, and our rules for which values count, were refined after results on those cases had been seen, though nothing was fitted to them. Localised holes have come out over 1 eV too deep, which for Li in MgO is over 150% of the measured depth."}, "values": {"host_band_gap_eV": 2.68, "stable_charges": [1, -1], "further_charges_may_be_stable": true, "transition_levels": [{"charges": "+1/-1", "above_valence_band_eV": 0.84, "below_conduction_band_eV": 1.84}]}, "second_code": {"method": "For a random sample, VASP repeated this study in DD-RSH-CAM with its own PAW files, from the same structures of r²SCAN's, which it relaxed. It shares the host's gap, the step from the supercell's k-point to the valence-band top, the permittivity and r²SCAN's changes in a larger supercell. It tried only the spins that r²SCAN had, and made no search for a lower state.", "levels_above_valence_band": {"(+1/−1)": {"dft_eV": 0.84, "VASP_eV": 0.88}}}}}, "formation_energy_from_the_elements_in_mid_gap": {"about": "The guest comes from its element at 0 K, and any atom that it replaces returns to its own, so no compound limits their chemical potentials. The Fermi level is in the middle of HSE06's gap, and each method has its own lowest charge there. The elements have r²SCAN's structures and magnetic orders in each method, but for weak moments and moves worth under 0.05 eV, and any change that r²SCAN found in a larger supercell is added in each. Unless it's noted otherwise, the r²SCAN and rev-vdW-DF2 values are VASP's, shifted by our DFT code's difference from it on single points in r²SCAN. The HSE06 value comes from the same code and supercells as its levels, with no dispersion forces. The rev-vdW-DF2 value comes from single points in VASP on r²SCAN's structures and spins, at each charge within 0.5 eV of the lowest in r²SCAN. HSE06's and rev-vdW-DF2's formation energies haven't been checked against measurements.", "r²SCAN": {"program": "VASP, shifted towards our DFT code", "charge": -1, "energy_eV": 0.9}, "HSE06": {"program": "our DFT code", "charge": -1, "energy_eV": 1.04, "by_charge_with_fermi_level_at_valence_band_top_eV": {"+2": 1.02, "+1": 1.11, "−1": 2.09}}, "rev-vdW-DF2": {"program": "VASP, shifted towards our DFT code", "charge": -1, "energy_eV": 0.76}, "agreement": {"on_the_sign": "they agree", "spread_eV": 0.28, "spread_as_percent_of_the_mean_size": 31}}, "explaining_quantities": {"about": "These are for the first supercell, and the charges that came out stable, except those whose energy is only an estimate. Each functional relaxes from the last one's structure, and stops once it's predicted to gain under 8 meV more (16 in r²SCAN, after its first step), so distances may be a few hundredths of an Å off its own minimum, or still the last one's. One k-point can split bonds that should be equal, by as much as 6% for a soft centre in a narrow gap, and so a splitting of that size doesn't show a real distortion. A guest's move off its site may be false too. Orbitals are Kohn–Sham ones at the supercell's one k-point, which misses the band edges, and count from that functional's own valence-band top with no correction for the cell's charge, so they aren't transition levels. The nearest atoms needn't all be bonded.", "host_band_edges_on_r²SCAN's_structure_with_the_mean_potentials_aligned": {"r²SCAN": {"valence_band_top_eV": 0.0, "conduction_band_bottom_eV": 1.53}, "HSE06": {"valence_band_top_eV": -0.39, "conduction_band_bottom_eV": 1.72}}, "host_static_permittivity_in_r²SCAN_principal_values": [9.1, 9.1, 9.1], "r²SCAN": {"moments_and_shares": "within VASP's atomic spheres", "nearest_atoms_of_the_replaced_atom_Å": {"S": [2.54, 2.54, 2.55, 2.55]}, "by_charge": {"+1": {"nearest_atoms_Å": {"S": [2.86, 2.86, 2.87, 3.27, 3.4, 3.41], "Cd": [3.36, 3.37, 3.37]}, "guest_off_its_site_Å": 1.57, "largest_move_of_a_host_atom_Å": 1.21, "the_cell's_moment_μB": 0, "highest_filled_orbital": {"eV": 0.18, "percent_on_the_guest": 2}, "lowest_empty_orbital": {"eV": 2.07, "percent_on_the_guest": 1}}, "0": {"nearest_atoms_Å": {"S": [2.87, 2.88, 3.0, 3.0]}, "guest_off_its_site_Å": 1.0, "largest_move_of_a_host_atom_Å": 0.82, "percent_of_the_trapped_carrier_on_the_guest": 3}, "-1": {"no_atom_moved_in_this_functional": true, "nearest_atoms_Å": {"S": [2.83, 2.83, 2.87, 2.87]}, "guest_off_its_site_Å": 0.25, "largest_move_of_a_host_atom_Å": 0.41, "the_cell's_moment_μB": 0, "highest_filled_orbital": {"eV": 0.2, "percent_on_the_guest": 3}, "lowest_empty_orbital": {"eV": 2.49, "percent_on_the_guest": 0}}}}, "HSE06": {"moments_and_shares": "Hirshfeld's and Voronoi's, in our DFT code", "nearest_atoms_of_the_replaced_atom_Å": {"S": [2.54, 2.54, 2.55, 2.55]}, "by_charge": {"+2": {"nearest_atoms_Å": {"S": [2.9, 2.9, 3.06, 3.09, 3.52], "Cd": [3.57, 3.57]}, "guest_off_its_site_Å": 1.33, "largest_move_of_a_host_atom_Å": 1.11, "the_cell's_moment_μB": 1, "moment_on_the_guest_μB": 0.03, "highest_filled_orbital": {"eV": -0.08, "percent_on_the_guest": 0}, "lowest_empty_orbital": {"eV": 1.01, "percent_on_the_guest": 4}}, "+1": {"nearest_atoms_Å": {"S": [2.87, 2.87, 2.9, 3.33, 3.43, 3.44], "Cd": [3.35, 3.35, 3.39]}, "guest_off_its_site_Å": 1.56, "largest_move_of_a_host_atom_Å": 1.21, "the_cell's_moment_μB": 0, "highest_filled_orbital": {"eV": 0.15, "percent_on_the_guest": 2}, "lowest_empty_orbital": {"eV": 2.74, "percent_on_the_guest": 1}}, "-1": {"no_atom_moved_in_this_functional": true, "nearest_atoms_Å": {"S": [2.83, 2.83, 2.87, 2.87]}, "guest_off_its_site_Å": 0.25, "largest_move_of_a_host_atom_Å": 0.41, "the_cell's_moment_μB": 0, "highest_filled_orbital": {"eV": 0.14, "percent_on_the_guest": 3}, "lowest_empty_orbital": {"eV": 3.09, "percent_on_the_guest": 0}}}}, "DD-RSH-CAM": {"moments_and_shares": "Hirshfeld's and Voronoi's, in our DFT code", "nearest_atoms_of_the_replaced_atom_Å": {"S": [2.54, 2.54, 2.55, 2.55]}, "by_charge": {"+2": {"is_settled": false, "nearest_atoms_Å": {"S": [2.89, 2.89, 3.05, 3.08, 3.5], "Cd": [3.57, 3.57]}, "guest_off_its_site_Å": 1.33, "largest_move_of_a_host_atom_Å": 1.12, "the_cell's_moment_μB": 1, "moment_on_the_guest_μB": 0.03, "highest_filled_orbital": {"eV": -0.09, "percent_on_the_guest": 0}, "lowest_empty_orbital": {"eV": 1.65, "percent_on_the_guest": 4}}, "+1": {"nearest_atoms_Å": {"S": [2.86, 2.86, 2.89, 3.32, 3.43, 3.43], "Cd": [3.35, 3.35, 3.38]}, "guest_off_its_site_Å": 1.56, "largest_move_of_a_host_atom_Å": 1.21, "the_cell's_moment_μB": 0, "highest_filled_orbital": {"eV": 0.16, "percent_on_the_guest": 2}, "lowest_empty_orbital": {"eV": 3.31, "percent_on_the_guest": 1}}, "-1": {"nearest_atoms_Å": {"S": [2.82, 2.82, 2.84, 2.85]}, "guest_off_its_site_Å": 0.22, "largest_move_of_a_host_atom_Å": 0.39, "the_cell's_moment_μB": 0, "highest_filled_orbital": {"eV": 0.13, "percent_on_the_guest": 3}, "lowest_empty_orbital": {"eV": 3.7, "percent_on_the_guest": 1}}}}}, "structure": {"host": {"relaxed_in": "r²SCAN", "relaxed_by": "our DFT code", "cell": {"a": 5.878}, "sites": [["Cd", "4a", 0, 0, 0], ["S", "4c", 0.25, 0.25, 0.25]], "starting_structure": "a measured one from the Crystallography Open Database"}, "defect_in_r²SCAN": {"supercell_vectors_Å": [[-8.816, 0.0, 8.816], [0.0, 8.816, 8.816], [-8.816, 8.816, 0.0]], "the_16_nearest_atoms_from_the_guest_by_charge_Å": {"+1": [["S", -0.67, -0.95, 2.62], ["S", 2.62, -0.94, -0.68], ["S", 0.14, 2.86, 0.13], ["S", 1.59, 2.39, 1.58], ["Cd", -2.34, 0.53, -2.35], ["Cd", -2.08, -2.39, 1.14], ["Cd", 1.14, -2.39, -2.08], ["S", -3.32, -0.64, -0.39], ["S", -0.39, -0.64, -3.32], ["S", -0.51, -3.6, -0.51], ["Cd", -1.98, 0.7, 3.93], ["Cd", 3.93, 0.7, -1.98], ["Cd", -1.98, 3.91, 1.19], ["Cd", 1.19, 3.91, -1.99], ["Cd", 0.93, -2.28, 3.93], ["Cd", 3.94, -2.28, 0.92]], "0": [["S", -1.98, -0.7, 1.97], ["S", 1.96, -0.77, -1.97], ["S", 1.32, 2.3, 1.4], ["S", -1.4, 2.29, -1.33], ["Cd", 3.11, -2.01, -0.04], ["Cd", -0.13, -1.96, 3.15], ["Cd", 0.03, -2.01, -3.13], ["Cd", -3.16, -1.96, 0.12], ["S", 1.37, -3.2, 1.44], ["S", -1.45, -3.19, -1.39], ["Cd", 2.84, 1.04, 2.93], ["Cd", -2.94, 1.05, -2.85], ["Cd", 3.0, 1.28, -3.01], ["Cd", -3.11, 1.21, 3.09], ["S", 4.38, -0.45, 1.48], ["S", -1.49, -0.45, -4.39]], "-1": [["S", 1.75, -1.47, -1.67], ["S", -1.66, -1.47, 1.75], ["S", 1.6, 1.78, 1.59], ["S", -1.57, 1.82, -1.57], ["Cd", -2.95, -2.74, 0.06], ["Cd", 0.06, -2.74, -2.96], ["Cd", 0.04, -2.73, 3.04], ["Cd", 3.04, -2.73, 0.03], ["Cd", -2.93, 0.25, -2.93], ["Cd", -2.92, 0.25, 3.01], ["Cd", 3.01, 0.25, -2.93], ["Cd", 2.98, 0.27, 2.98], ["Cd", -2.88, 3.18, 0.03], ["Cd", 0.03, 3.17, -2.89], ["Cd", 0.07, 3.16, 2.96], ["Cd", 2.97, 3.16, 0.06]]}}}, "notes": {"on all the methods": ["Charges from +3 to −1 were calculated, in a supercell of 54 atoms whose images lie 12.5 Å apart. There, at one mean-value k-point, away from Γ, VASP relaxed 52 defect structures with PBEsol, and then, with r²SCAN, the best at each charge that the defect held. A relaxation stops, often at its first step in the second functional, once it is predicted to gain under 4 meV more in the first or 8 meV in the second (16 after its first step), and that gain is counted. One that runs out of steps may have up to 50 meV left. The size correction (after Kumagai and Oba) uses a static permittivity of 9.1. Of the structures in PBEsol, 28 began from random distortions, at charges of +2, +1 and −1, and 24 of these came to no usable end. Where PBEsol left other forms near the best there, the lowest few were relaxed in r²SCAN too. Last, eight in PBEsol began from the best structure of a nearby charge. That stage found no clearly lower state that is counted.", "This K has no valence electron left to give once the defect's charge is −1, so at +1 the further holes are on the host's atoms.", "Only the nearest neighbours are listed, so longer bonds may be left out.", "Every value leaves out spin–orbit coupling, which in r²SCAN narrows the host's gap by 0.02 eV (1%).", "The host was relaxed with its symmetry kept. On a coarser k-mesh that both codes took, VASP's gap with the supercell's PAW files differs from our DFT code's in HSE06 by −0.006 eV (−0.3%), and in DD-RSH-CAM by +0.008 eV (+0.3%).", "DD-RSH-CAM's share of exact exchange comes from the electronic permittivity in r²SCAN, and wasn't made self-consistent. Fitted to the screening in the random-phase approximation on r²SCAN's bands, its inverse range is 1.23 Å⁻¹.", "The search can still miss a lower structure. In 91 settled defects of a random sample, twelve further random starting structures at each charge that they held lowered the least energy at some Fermi level by over 0.1 eV in 11, in r²SCAN's first supercell. The median of those falls was 0.4 eV (17% of the gap), and the largest 1.9 eV. Counting unstable charges too, 27 of 424 states fell by over 0.1 eV. This record's values include no such further random structures.", "To scale any error here, 0.1 eV is 4.7% of this crystal's gap in HSE06. The tests and other runs of ours that the methods' notes cite mostly used earlier builds of the programs."], "on r²SCAN": ["Aligned by the mean electrostatic potential, HSE06's valence-band top lies 0.39 eV below r²SCAN's, and its conduction-band bottom 0.19 eV above r²SCAN's, whose gap is 1.53 eV with the supercell's settings. Unless it is said below, a deep level stays put while those edges move, so its depth changes by that edge's shift.", "With r²SCAN, VASP also relaxed the states that are stable or nearly so in a larger supercell, of 128 atoms whose images lie 16.6 Å apart, and corrected them likewise. That changed their energies by −0.07 eV at +1, +0.12 eV at 0 with the hole trapped, +0.07 eV at 0 with the hole trapped in another way and −0.11 eV at −1. The results include those changes, while the structures are the first cell's. Any other charge takes the change of the nearest one that was repeated without a trapped carrier. Counting from the valence-band top, the first cell alone gave (+1/0) unsettled at 0.02 eV; (0/−1) at 0.95 eV. A still larger cell might move (0/−1) and the formation energy by up to as much again, either way.", "The level (+1/0) isn't settled, since if the localised hole comes out too deep, it comes out too near the valence band. The crossing (+1/−1) doesn't depend on that, and lies 0.46 eV above the valence-band top. At the level (0/−1) the hole is localised on a pair of S that were 3.83 Å apart. Its energy is taken from the orbital that it empties, in the distorted cell with that orbital filled, since r²SCAN would spread it out, and moves with the valence-band top from r²SCAN to HSE06.", "At a charge of −1, it has 4 S at 2.83 to 2.87 Å, where Cd had 4 S at 2.55 Å. At a charge of +1, it has 6 S at 2.86 to 3.41 Å and 3 Cd at 3.36 Å, where Cd had 4 S at 2.55 Å, and lies 1.6 Å off the site, and 2 S atoms have moved 1.1 to 1.2 Å off their sites, and two S have formed a bond of 2.10 Å. At a charge of 0 the defect has the localised hole. It is shared by two S, which close from 3.83 to 3.35 Å and hold 35% and 25% of its orbital.", "The atoms then move, by 10.2 amu^½ Å in mass-weighted distance, and give 0.38 eV to phonons, so the emission peaks at 1.00 eV. That relaxation includes its change of −0.11 eV from the first supercell to the larger one in r²SCAN, since that cell changed the two charges' energies unequally. Of the first supercell's 0.49 eV, 0.14 eV is the correction for the cell's size, mostly for the ions' polarisation beyond it. The motion and its forces are only those within the cell. By the forces that set off that motion, the phonons' mean energy is 19 meV. That makes the band 0.20 eV wide at half its height in the cold, and 0.34 eV at 300 K. The two states' parabolas cross 0.65 eV up, which is the classical barrier to capture without light. Any error in HSE06's gap passes into these energies. Stiff modes rule the phonons' mean energy, and far softer ones the atoms' motion, so that Huang–Rhys factor can't be trusted. In our tests of an earlier version of this method in GaN, emission peaks were 0.15 to 0.9 eV too low, or 4 to 26% of its gap.", "These numbers aren't settled, and are only for information. Counted from the valence-band top, the runs put the level (+1/0) at 0.20 eV.", "The charge 0 is stable by only 0.26 eV, which is within this method's error, so it may not be stable at all.", "The formation energies count from the elements at 0 K, and not from a real growth, since a compound that limits that is held out so that predictions can be checked on it. So they don't tell how readily the defect forms, and may be below zero."], "on HSE06": ["Our DFT code then relaxed the perfect cell and five of the defect's structures in HSE06, on the same lattice. The perfect cell's atoms hardly moved. The valence-band top is the perfect cell's highest level, moved by HSE06's step from its k-point to the true top, and the gap of 2.1 eV is HSE06's by our DFT code.", "At each structure's end our DFT code searched for a lower electronic state, with the net spin free. The atoms were held in that search, so it can miss a state that is lower only once they have moved. For the states that count it found none more than 0.03 eV lower.", "With r²SCAN, VASP also relaxed the states that are stable or nearly so in a larger supercell, of 128 atoms whose images lie 16.6 Å apart, and corrected them likewise. That changed their energies by −0.07 eV at +1, +0.12 eV at 0 and −0.11 eV at −1. HSE06 wasn't run in that cell, and its energies at those charges are given the same changes. A still larger cell might move a level by up to as much again, either way. Any other charge takes the change of the nearest one that was repeated without a trapped carrier. Where its own hole is spread and not trapped, that state takes the change of the one without it.", "As the Fermi level rises through the gap, the defect's charge goes from +2 to +1, then −1. (+2/+1) lies 0.09 eV above the valence-band top and 2.02 eV below the conduction-band bottom. (+1/−1) lies 0.49 eV above the valence-band top and 1.62 eV below the conduction-band bottom. It takes more than one electron at once (negative U), and there the charge 0 lies 0.19 eV higher.", "Counting from the valence-band top, the study from r²SCAN's energies, in the same gap, has (+1/0) unsettled at 0.20 eV; (0/−1) at 0.72 eV. That study's energy at a charge of 0 isn't plain r²SCAN's, whose self-interaction tends to spread a carrier. The trapped hole's energy is taken from its orbital, as calculated in the same structure without that carrier.", "At a charge of −1, it has 4 S at 2.83 to 2.87 Å, where Cd had 4 S at 2.55 Å. At a charge of +1, it has 6 S at 2.87 to 3.44 Å and 3 Cd at 3.35 to 3.39 Å, where Cd had 4 S at 2.55 Å, and lies 1.6 Å off the site, and 2 S atoms have moved 1.1 to 1.2 Å off their sites, and two S have formed a bond of 2.09 Å. At a charge of +2, with one unpaired electron and 85% of the atoms' spin on three S, it has 5 S at 2.90 to 3.52 Å, where Cd had 4 S at 2.55 Å, and lies 1.3 Å off the site, and 4 S atoms have moved 0.9 to 1.1 Å off their sites, and two S have formed a bond of 2.10 Å.", "The defect's own relaxation in HSE06 gained 0.02 eV at +2, 0.02 eV at +1, 0.03 eV at 0 and 0.00 eV at −1. With self-interaction taken out, the study in r²SCAN traps a hole 0.72 eV from the valence-band top, at a charge of 0. Methods can differ by half an eV or more on such a carrier, even on one structure.", "The following capture's numbers are only for information, and aren't settled, since one of its two states isn't counted as stable. At a charge of 0 the defect can capture an electron from the conduction-band bottom, which frees 1.81 eV. The atoms then move, by 8.2 amu^½ Å in mass-weighted distance, and give 0.34 eV to phonons, so the emission peaks at 1.47 eV. That relaxation includes its change of −0.11 eV from the first supercell to the larger one in r²SCAN, since that cell changed the two charges' energies unequally. Of the first supercell's 0.45 eV, 0.09 eV is the correction for the cell's size, mostly for the ions' polarisation beyond it. The motion and its forces are only those within the cell. By the forces that set off that motion, the phonons' mean energy is 19 meV, and so the Huang–Rhys factor is 18. That makes the band 0.19 eV wide at half its height in the cold, and 0.32 eV at 300 K. The two states' parabolas cross 1.6 eV up, which is the classical barrier to capture without light. Any error in HSE06's gap passes into these energies. This capture is at the level (0/−1), 0.30 eV above the valence-band top and 1.81 eV below the conduction-band bottom. That isn't among the levels above, since the state at a charge of 0 misses being stable by 0.19 eV where it comes nearest. In that state, with one unpaired electron and 83% of the atoms' spin on three S, it has 4 S at 2.90 to 2.99 Å, where Cd had 4 S at 2.55 Å, and lies 0.9 Å off the site, and 2 S atoms have moved 0.7 Å away from the defect's site.", "That near the valence-band top, and at so high a charge, (+2/+1) may not lie in the gap at all, given the error of the correction for the cell's size."], "on DD-RSH-CAM": ["Our DFT code then relaxed the perfect cell and five of the defect's structures in DD-RSH-CAM, on the same lattice. The perfect cell's atoms hardly moved. The valence-band top is the perfect cell's highest level, moved by DD-RSH-CAM's step from its k-point to the true top, and the gap of 2.7 eV is DD-RSH-CAM's by our DFT code. DD-RSH-CAM's share of exact exchange falls from 100% at short range to 18% at long range, which is the inverse of the crystal's electronic permittivity, and is half way between at 0.4 Å.", "At a charge of +2 the last holes include some on the host's atoms, up to 6.2 Å from the guest. Where we could compare them in other crystals, most such distant holes were hardly deeper, if at all, than one that is trapped in the perfect crystal. So that charge isn't counted. Whether a charge more positive than +1 is stable isn't known.", "At each structure's end our DFT code searched for a lower electronic state, with the net spin free. The atoms were held in that search, so it can miss a state that is lower only once they have moved. For the states that count it found none more than 0.03 eV lower.", "With r²SCAN, VASP also relaxed the states that are stable or nearly so in a larger supercell, of 128 atoms whose images lie 16.6 Å apart, and corrected them likewise. That changed their energies by −0.07 eV at +1, +0.12 eV at 0 and −0.11 eV at −1. DD-RSH-CAM wasn't run in that cell, and its energies at those charges are given the same changes. A still larger cell might move a level by up to as much again, either way. Any other charge takes the change of the nearest one that was repeated without a trapped carrier. Where its own hole is spread and not trapped, that state takes the change of the one without it.", "As the Fermi level rises through the gap, the defect's charge seems to go from +2 to +1, then −1. (+2/+1) isn't settled, and came out 0.43 eV above the valence-band top and 2.25 eV below the conduction-band bottom. (+1/−1) lies 0.84 eV above the valence-band top and 1.84 eV below the conduction-band bottom. It takes more than one electron at once (negative U), and there the charge 0 lies 0.22 eV higher.", "Counting from the valence-band top, the study from r²SCAN's energies, in HSE06's gap of 2.1 eV, has (+1/0) unsettled at 0.20 eV; (0/−1) at 0.72 eV. That study's energy at a charge of 0 isn't plain r²SCAN's, whose self-interaction tends to spread a carrier. The trapped hole's energy is taken from its orbital, as calculated in the same structure without that carrier.", "At a charge of −1, it has 4 S at 2.83 Å, where Cd had 4 S at 2.55 Å. At a charge of +1, it has 6 S at 2.86 to 3.43 Å and 3 Cd at 3.35 to 3.38 Å, where Cd had 4 S at 2.55 Å, and lies 1.6 Å off the site, and 2 S atoms have moved 1.1 to 1.2 Å off their sites, and two S have formed a bond of 2.08 Å. At a charge of +2, with one unpaired electron and 89% of the atoms' spin on three S, it has 5 S at 2.89 to 3.50 Å, where Cd had 4 S at 2.55 Å, and lies 1.3 Å off the site, and 4 S atoms have moved 0.9 to 1.1 Å off their sites, and two S have formed a bond of 2.09 Å.", "The defect's own relaxation in DD-RSH-CAM gained 0.02 eV at +2, 0.01 eV at +1, 0.02 eV at 0 and 0.00 eV at −1. With self-interaction taken out, the study in r²SCAN traps a hole 0.72 eV from the valence-band top, at a charge of 0. Methods can differ by half an eV or more on such a carrier, even on one structure.", "The following capture's numbers are only for information, and aren't settled, since one of its two states isn't counted as stable. At a charge of 0 the defect can capture an electron from the conduction-band bottom, which frees 2.06 eV. The atoms then move, by 10.0 amu^½ Å in mass-weighted distance, and give 0.50 eV to phonons, so the emission peaks at 1.57 eV. That relaxation includes its change of −0.11 eV from the first supercell to the larger one in r²SCAN, since that cell changed the two charges' energies unequally. Of the first supercell's 0.61 eV, 0.10 eV is the correction for the cell's size, mostly for the ions' polarisation beyond it. The motion and its forces are only those within the cell. By the forces that set off that motion, the phonons' mean energy is 19 meV, and so the Huang–Rhys factor is 26. That makes the band 0.23 eV wide at half its height in the cold, and 0.39 eV at 300 K. The two states' parabolas cross 1.2 eV up, which is the classical barrier to capture without light. Any error in DD-RSH-CAM's gap passes into these energies. This capture is at the level (0/−1), 0.62 eV above the valence-band top and 2.06 eV below the conduction-band bottom. That isn't among the levels above, since the state at a charge of 0 misses being stable by 0.22 eV where it comes nearest. In that state, with one unpaired electron and 89% of the atoms' spin on three S, it has 4 S at 2.90 to 2.99 Å, where Cd had 4 S at 2.55 Å, and lies 1.0 Å off the site, and 2 S atoms have moved 0.7 to 0.8 Å away from the defect's site.", "The search can miss holes that are trapped on separate anions, and the hybrid was given a further start for them only where its notes say so, on one choice of atoms. So a state with several holes may lie lower than any here, by some tenths of an eV or more, which would move or add levels on the valence band's side."]}, "run_times": ["HSE06 single point, with a search for lower states, in our DFT code, 2 runs (54 atoms): 96 to 143 s each on 8 vCPUs (AMD EPYC, Intel Xeon).", "HSE06 relaxation, with a search for lower states, in our DFT code, 7 runs (54 atoms): 67 to 848 s each on 8 vCPUs (AMD EPYC, Intel Xeon).", "HSE06 band edges of the host in our DFT code (2 atoms): 5 s on 16 vCPUs (AMD EPYC).", "DD-RSH-CAM single point, with a search for lower states, in our DFT code, 2 runs (54 atoms): 201 to 239 s each on 8 vCPUs (AMD EPYC, Intel Xeon).", "DD-RSH-CAM relaxation, with a search for lower states, in our DFT code, 7 runs (54 atoms): 152 to 1,690 s each on 8 vCPUs (AMD EPYC, Intel Xeon).", "DD-RSH-CAM band edges of the host in our DFT code (2 atoms): 7 s on 16 vCPUs (AMD EPYC).", "HSE06 single point of a reference in our DFT code, 2 runs (1 to 2 atoms): 9 to 17 s each on 8 vCPUs (AMD EPYC).", "r²SCAN single point, with a search for lower states, in our DFT code, 4 runs (54 atoms): 34 to 67 s each on 8 vCPUs (AMD EPYC, Intel Xeon).", "r²SCAN single point of a reference in our DFT code, 2 runs (1 to 2 atoms): 5 to 6 s each on 8 vCPUs (AMD EPYC, Intel Xeon)."]}